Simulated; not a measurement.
{"formula": "Cs2Na3TlI6", "space_group": "C2/m", "property": "electric field gradients and quadrupole couplings", "method": {"name": "r²SCAN+rVV10", "program": "dft", "known_error": "In our tests on 74 crystals, 83 quadrupole couplings of various elements lay typically 10% from the measured ones, and within 25% four times in five, though small ones can be far off."}, "notes": ["The gradients are for atoms at rest. Vzz is the tensor's principal value of largest size. A coupling is the size of eQVzz/h, for the isotope's tabulated quadrupole moment Q (Stone, IAEA, INDC(NDS)-0833, 2021). A site's number counts its element's sites in the structure's order.", "Spin–orbit coupling is left out, which can move the gradients at and beside Tl and I. In our tests it moved some heavy elements' by next to nothing, and Bi's in Bi₂Se₃ by over half.", "We haven't compared a gradient at Tl with measurement, so the known error doesn't cover it.", "The remaining notes are on the crystal's structure and ground state.", "Without spin–orbit coupling, the gap in r²SCAN+rVV10 of a halide of Tl or Pb is typically about 10% too narrow.", "With spin–orbit coupling a gap in r²SCAN+rVV10 is usually too narrow, so it needn't be nearer the real one than the gap without."], "caution": "Some of these results are doubtful; see the notes after them.", "structure": {"cell": {"a": 21.598, "b": 4.773, "c": 10.011, "beta": 106.71}, "sites": [["Cs", "4i", 0.3336, 0, 0.1682], ["Na", "2a", 0, 0, 0], ["Na", "4i", 0.3334, 0, 0.6633], ["Tl", "2c", 0, 0, 0.5], ["I", "4i", 0.1541, 0, 0.1117], ["I", "4i", 0.1718, 0, 0.5525], ["I", "4i", 0.4894, 0, 0.7567]], "relaxed_in": "r²SCAN+rVV10", "starting_structure": "a calculated one from the Alexandria database"}, "values": {"sites": {"Cs": {"Vzz_1e21_V_per_m2": -5.95, "asymmetry": 0.26, "isotope": "133Cs", "quadrupole_coupling_size_MHz": 0.493, "highest_NQR_line_MHz": 0.105}, "Na1": {"Vzz_1e21_V_per_m2": -0.41, "asymmetry": 0.05, "isotope": "23Na", "quadrupole_coupling_size_MHz": 1.04, "highest_NQR_line_MHz": 0.522}, "Na2": {"Vzz_1e21_V_per_m2": 0.19, "asymmetry": 0.87, "isotope": "23Na", "quadrupole_coupling_size_MHz": 0.478, "highest_NQR_line_MHz": 0.267}, "Tl": {"Vzz_1e21_V_per_m2": -4.1, "asymmetry": 0.58}, "I1": {"Vzz_1e21_V_per_m2": -2.09, "asymmetry": 0.63, "Vzz_axis": "at 73° to its shortest bond (to Na)", "isotope": "127I", "quadrupole_coupling_size_MHz": 34.7, "highest_NQR_line_MHz": 9.77}, "I2": {"Vzz_1e21_V_per_m2": 6.41, "asymmetry": 0.2, "Vzz_axis": "at 84° to its shortest bond (to Na)", "isotope": "127I", "quadrupole_coupling_size_MHz": 107, "highest_NQR_line_MHz": 31.7}, "I3": {"Vzz_1e21_V_per_m2": -7.06, "asymmetry": 0.64, "Vzz_axis": "towards a neighbouring Na", "isotope": "127I", "quadrupole_coupling_size_MHz": 117, "highest_NQR_line_MHz": 33.0}}}, "ground_state": {"method": "r²SCAN+rVV10", "program": "dft", "energy_above_hull_meV_per_atom": 47, "magnetic_order": "none"}, "notes_on_the_results": {"notes": ["By Löwdin's projections, I1's p orbital along the axis of Vzz holds 1.84 electrons, and the two across it 1.85 each on average; I2's p orbital along the axis of Vzz holds 1.81 electrons, and the two across it 1.85 each on average; I3's p orbital along the axis of Vzz holds 1.85 electrons, and the two across it 1.82 each on average. These counts move charge from anions to cations, so they compare only between sites with like neighbours, and to about 0.03 electron. In our tests an imbalance of under 0.2 electron followed the gradient poorly.", "Where the asymmetry is near 1, Vzz's sign and axis say little."]}, "run_times": {"this_property": ["r²SCAN+rVV10 single point with electric field gradients (12 atoms, 96 k-points): 13 s on 16 vCPUs (AMD EPYC).", "r²SCAN+rVV10 single point (12 atoms, 96 k-points): 23 s on 16 vCPUs (Intel Xeon).", "Together these used 9.6 vCPU-minutes."]}}